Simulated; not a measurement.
{"formula": "CsFeMo2O8", "space_group": "P-3", "property": "magnetocrystalline anisotropy and orbital moments", "method": {"name": "r²SCAN with spin–orbit coupling, in the projected form, by second variation", "program": "dft", "known_error": "On insulators with first-row d³ or high-spin d⁵ ions in our tests, it missed the measured anisotropy by up to 0.35 meV per magnetic atom. On eight of those in the DFT code, second variation missed by up to 0.13 meV, which was half of that crystal's measured value, and gave the wrong sign for one with a tiny anisotropy. r²SCAN has no unique form for spins that can tilt. On 60 random magnets with small cells, in the DFT code but with older PAW data and coarser k-meshes, the spin–orbit part in its multicollinear form, which we trust less, differed from the projected form's by a median of 21%, and had the other sign for 6. In the projected form, second variation came within 10% of self-consistent runs for 56 of the 58 of those that had both."}, "notes": ["These values belong to the calculated collinear order, which may well not be the real one, and another order would have others.", "The anisotropy is for 0 K, and includes the dipolar energy. We haven't tested the orbital moments against measurements.", "An element's sites are numbered as they come in the structure.", "The remaining notes are on the crystal's structure and ground state.", "In our tests on oxides, the gap in r²SCAN with a U missed measured ones by 0.5 eV on average, and was about as often too wide as too narrow.", "r²SCAN+U can choose the wrong magnetic order, or give one to a crystal that really has none."], "values": {"anisotropy_constant_MJ_per_m3": -0.16, "anisotropy_energy_meV_per_magnetic_atom": -0.22, "easy_plane_at_right_angles_to": "[−0.09 −0.10 1]", "direction_is_clear_of_the_known_error": false, "orbital_moments_μB": {"spins along [−0.09 −0.10 1]": {"Fe": 0.011}, "spins along [1 −0.08 0.01]": {"Fe": 0.011}}}, "structure": {"cell": {"a": 5.567, "c": 8.219}, "sites": [["Cs", "1a", 0, 0, 0], ["Fe", "1b", 0, 0, 0.5], ["Mo", "2d", "1/3", "2/3", 0.2928], ["O", "2d", "1/3", "2/3", 0.083], ["O", "6g", 0.0882, 0.3248, 0.3577]], "relaxed_in": "r²SCAN+U (U = 2.5 eV on Fe and 2.7 eV on Mo)", "starting_structure": "a calculated one from the Materials Project"}, "ground_state": {"method": "r²SCAN+U", "program": "dft", "energy_above_hull_meV_per_atom": 0, "magnetic_order": "antiferromagnetic"}, "notes_on_the_results": {"notes": ["In the calculated order, spins are opposed in 2/3 of the Fe–Fe pairs at 5.57 Å. The real crystal's pattern can be another.", "Spin–orbit coupling is added to the collinear state by second variation. In r²SCAN the spin moments within atomic spheres are Fe ±3.95, O2 ±0.07 μB. This calculation leaves out the U, so its moments and gap differ from the ground state's. Without spin–orbit coupling, and on a rough k-mesh, the gap is about 2.2 eV.", "The spins come out lying in the plane at right angles to [−0.09 −0.10 1]. Along [−0.09 −0.10 1] they cost 0.219 meV per magnetic atom more, so K = −0.159 MJ/m³. In our tests on insulators semilocal functionals have missed by as much as this K, so which direction is easiest is in some doubt. The order has less symmetry than the crystal, and this is for the domain whose spins are reversed by the shortest step along [110] and kept by that along a.", "In meV per magnetic atom, the energy along [1 −0.08 0.01] less that along [−0.09 −0.10 1] is made of −0.209 from spin–orbit coupling in second variation and −0.010 from the dipolar fields between the atoms (without a sample's shape). Half the change in each element's spin–orbit energy is Cs +0.004, Fe −0.096, Mo −0.120, O +0.004. That splits what two elements cause together equally between them, and would add up to the first part if second order were exact.", "Orbital moments are means over a site's atoms, projected on orthogonalised (Löwdin) atomic orbitals, in second variation, and positive where parallel to the atom's spin.", "The dipolar part is summed over the spin density of the run without spin–orbit coupling. It leaves out each atom's field on itself, taking an atom to be all the points that lie nearest to it. With touching spheres as the atoms, it would be −0.011 meV per magnetic atom, in place of −0.010.", "In its projected form, r²SCAN sees the spin density only along the direction that is being tested, so a tilt of the spins away from that direction has no exchange field.", "The finest k-mesh has 192 points, with a smearing of 0.05 eV. The directions are compared by their free energies at that smearing. The PAW data and the cutoff, of 594 eV, are the defaults of the DFT code."]}, "run_times": {"this_property": ["r²SCAN single point (24 atoms, 24 k-points, spin-polarised): 38 s on 4 vCPUs (Intel Xeon).", "NumPy and SciPy, dipolar sum over the spin density: 22 s on 4 vCPUs (Intel Xeon).", "r²SCAN single point with force-theorem magnetic anisotropy, continued from the converged state, 2 runs (24 atoms, 24 k-points, spin-polarised): 2.1 min and 8.4 min (192-point k-mesh for the non-self-consistent bands) on 4 vCPUs (Intel Xeon).", "Together these used 46 vCPU-minutes."]}}